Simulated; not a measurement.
{"formula": "LiLuCu2As2", "space_group": "P-3m1", "property": "optical response and colour of a metal", "method": {"name": "r²SCAN", "program": "dft", "known_error": "In our tests on 21 metals, its reflectance near 633 nm missed the measured one by 4 percentage points in the median, but by 19 to 28 in copper, TiN and AuAl₂, and in an earlier test by 38 in VN."}, "notes": ["The spectrum is that of independent particles, without local fields or spin–orbit coupling. The free electrons' damping isn't calculated, but taken as 0.1 eV. The transitions between bands are smeared by 0.1 eV, and their lifetimes, which would smooth peaks and dips, are left out.", "A reflectance is a flat surface's at normal incidence, and the colour is that of its mirror reflection in daylight. They and ε are means over polarisations. The film is free-standing and has that mean ε, and the sunlight is AM1.5G. The sphere is far smaller than the wavelength, and a value for a range is a mean over photon energy.", "r²SCAN puts the filled d bands of Cu too high, so any transitions from them begin too low, in a true metal by some tenths of an eV.", "The lowest plasmon is taken as the first energy at which ε₁ rises through zero with an ε₂ under 2, or under 5 if that zero is sharp. The strongest peak of energy loss can lie far higher. Over 8 eV ε₁ often grazes zero, so the plasmon can be many eV wide, and another zero could have counted. Its energy hasn't been tested against measurement."], "structure": {"cell": {"a": 4.077, "c": 6.641}, "sites": [["Li", "1a", 0, 0, 0], ["Lu", "1b", 0, 0, 0.5], ["Cu", "2d", "1/3", "2/3", 0.1709], ["As", "2d", "1/3", "2/3", 0.7533]], "relaxed_in": "r²SCAN", "starting_structure": "a calculated one, made by putting other elements into a structure from the Materials Project or the Crystallography Open Database and relaxing it with the learned potential PET-OMat"}, "values": {"unscreened_plasma_energy_of_free_electrons_eV": 1.51, "polarisation_of_plasmon_and_onset": "none, as they are those of the mean ε", "lowest_plasmon_eV": 16.89, "interband_onset_eV": null, "reflectance_percent": {"450 nm": 45, "550 nm": 44, "633 nm": 47, "650 nm": 47}, "permittivity_at_633_nm": {"ε1": 10, "ε2": 18}, "interband_ε2": {"0.5 eV": 0.68, "0.75 eV": 4.4, "1 eV": 12, "1.25 eV": 14, "1.5 eV": 17, "2 eV": 18, "3 eV": 15, "5 eV": 9.7}, "colour_CIELAB": {"L*": 73, "a*": 2, "b*": 0, "C*": 2}, "sunlight_absorbed_by_an_opaque_piece_percent": 54, "daylight_through_a_10_nm_film_percent": 27, "width_of_hyperbolic_range_eV": 0.0, "absorption_of_a_small_sphere_in_water_um2_per_um3": {"400 to 700 nm": 11, "700 to 1350 nm": 2.8}, "mean_interband_ε2_from_800_to_2500_nm": 10}, "ground_state": {"method": "r²SCAN", "program": "dft", "energy_above_hull_meV_per_atom": 28, "magnetic_order": "none"}, "notes_on_the_results": {"notes": ["The mean ε₁ first rises through zero at 0.33 eV, but with an ε₂ of 8.5 that is too damped to count as a plasmon. The lowest zero that is sharp, or has little loss, is the plasmon at 16.89 eV.", "Up to 8 eV, the mean ε₂ of the transitions between bands has local peaks of 20 at 1.8 eV and 8.4 at 6.8 eV. It is already over 1 at 0.3 eV, the lowest energy that is looked at, so no onset is given. A clear window, in which it stays under 1 just above the plasmon, is looked for only where the plasmon lies under 5 eV.", "At 633 nm, depending on the polarisation, it reflects 48% across c and 44% along c, a contrast of 4 points.", "The absorption of a small sphere of it in water has no strong, clear peak between 0.5 and 5 eV, but rises to 51 μm² per μm³ by 5 eV. The sphere's plasmon needs ε₁ near −3.5 and a small ε₂.", "From 5.71 eV to 6.24 eV, ε₁ is negative for one polarisation and positive for another, and that is the widest of several such stretches. But to count as hyperbolic it has to be larger in size than ε₂ in both, and no such range is 0.05 eV wide. Within that stretch it comes nearest at 6.04 eV, where ε is −1.3 + 6.4i across c and 0.97 + 6.9i along c."]}, "run_times": {"this_property": ["r²SCAN single point with independent-particle optics (6 atoms, 756 k-points, 84 bands, k·p interpolation between the k-points): 78 s on 4 vCPUs (Intel Xeon)."]}}